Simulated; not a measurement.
{"material": "Ir(001) on BaO-ended BaSnO₃(001) (cubic perovskite structure)", "family": "metal films on oxides and halides", "design": {"metal": "Ir(001)", "substrate": "BaSnO3(001):BaO"}, "interface": "Ir(001) on BaO-ended BaSnO₃(001) (cubic perovskite structure)", "metal_structure": "fcc", "model": "A clean film on a clean face, at 0 K. It is strained to a common cell with at least six of its atoms to a layer, and never to a smaller one or a multiple of that, even where the two lattices match, so it usually meets the face at many different sites. The work of adhesion is the work to part them, or twice the metal's surface energy if that is less. The contact angle follows from it by the Young–Dupré equation.", "method": "r²SCAN+rVV10 with PAW at 450 eV, in the DFT code. The learned potential PET-MAD searched for the face's reconstruction and the film's placing, and DFT relaxed the lowest that it found, with the ceramic's lower half held and the film's outer layers rigid. There is no dipole correction. Each material's crystal and surface energy, and an insulator's band edges, were calculated once beforehand, and aren't among this design's timed runs.", "check_against_measurements": {"summary": "The work of adhesion was compared with published wetting, mostly read at second hand (Harding 1970, Ogino 1973, Li 1992, Gladkikh 2015, and others). Nearly all is of liquid drops, whose works were divided by 0.78, the median ratio of the liquids' measured tensions to the calculated surface energies. On 46 pairs, changes were 0.73 J/m² off, against 0.84 for predicting none, but changes of substrate alone were no better than predicting none, and Fe, Co and Ni on silica came out about 1 J/m² too low. So the least change is supported only for a change of metal. A single contact angle, fitted to all pairs, does better, at 0.60. Pairs that reacted in the laboratory were left out, though some are allowed here, such as Ti on MgO. The angle was not scored, and the height and the barrier are unchecked. Three pairs that were found later, on Y₂O₃ and BaTiO₃, were missed by 0.4 to 0.6 J/m², and leave those figures nearly as they are. Only 16 of the listed crystals were compared, so the rest are unchecked, as are films of Sb, Bi and compounds.", "properties": {"work of adhesion": {"bar": "missed, with an error in a change of 0.73 J/m² where at most 0.45 was allowed, and 73% of signs right where 80% were needed", "least_change_taken_as_resolved": "0.8 J/m²"}}, "failed": {"a work of adhesion's change between two substrates": "an error in a change of 0.68 J/m², against a bar of 0.45 and 0.60 for predicting no change"}}, "warnings": ["A barrier below about 1 eV may be no barrier at all, since r²SCAN's Fermi level stops near its own conduction edge, which lies up to 0.8 eV below HSE06's."], "caution": "Some of these results are doubtful; see the notes after them.", "work_of_adhesion_J_per_m2": 1.0, "work_to_part_J_per_m2": 1.0, "work_to_part_before_sides_relax_J_per_m2": 2.17, "work_to_part_by_PET_MAD_J_per_m2": 0.64, "given_back_as_sides_relax_J_per_m2": {"film": 0.45, "ceramic": 0.72}, "contact_angle_degrees": 136, "metal_surface_energy_J_per_m2": 3.55, "ceramic_surface_energy_mean_of_both_faces_J_per_m2": 1.4, "first_layer_above_highest_ceramic_atom_angstrom": 2.03, "first_layer_to_nearest_ceramic_atom": {"Ir–Ba": {"least_angstrom": 3.13, "mean_angstrom": 3.42, "film_atoms": 9, "film_atoms_near_the_least": 6, "near_means_within_angstrom": 0.35}, "Ir–O": {"least_angstrom": 1.91, "mean_angstrom": 3.22, "film_atoms": 9, "film_atoms_near_the_least": 2, "near_means_within_angstrom": 0.35}, "Ir–Sn": {"least_angstrom": 4.22, "mean_angstrom": 5.28, "film_atoms": 9, "film_atoms_near_the_least": 1, "near_means_within_angstrom": 0.35}}, "in_the_top_angstrom_of_a_cell_of_the_bare_face": "1 O and 1 Ba", "area_angstrom2": 67.8, "film_principal_strains": [0.0126, 0.0126], "angle_as_laid_between_film_shortest_in_plane_bond_and_face_shortest_repeat_degrees": 0.0, "k_mesh": [3, 3, 1], "electron_barrier_with_HSE06_edges_eV": -0.26, "ceramic_HSE06_gap_on_its_mesh_eV": 2.64, "barrier_range_over_the_middle_atoms_eV": 0.74, "barrier_definition": "The bulk's HSE06 conduction edge, lined up on the electrostatic potential at the slab's middle atoms, less the slab's r²SCAN+rVV10 Fermi level. The range is the span of those atoms' line-ups. That span is between single sites of a thin, relaxed slab, and isn't the mean's error. In 173 test designs the innermost atoms alone moved the mean by at most about 0.25 eV.", "bulk_HSE06_and_r2SCAN_edges_seconds_on_16_CPUs": 5, "structure_relaxed_by_PET_MAD": {"cell_angstrom": [[8.237, 0.0, 0.0], [0.0, 8.237, 0.0], [0.0, 0.0, 25.919]], "elements": ["Ba", "Ba", "Ba", "Ba", "O", "O", "O", "O", "Sn", "Sn", "Sn", "Sn", "O", "O", "O", "O", "O", "O", "O", "O", "Ba", "Ba", "Ba", "Ba", "O", "O", "O", "O", "Sn", "Sn", "Sn", "Sn", "O", "O", "O", "O", "O", "O", "O", "O", "Ir", "Ir", "Ir", "Ir", "Ir", "Ir", "Ir", "Ir", "Ir", "Ir", "Ir", "Ir", "Ir", "Ir", "Ir", "Ir", "Ir", "Ir", "Ir", "Ir", "Ir", "Ir", "Ir", "Ir", "Ir", "Ir", "Ir", "Ir", "Ir", "Ir", "Ir", "Ir", "Ir", "Ir", "Ir", "Ir"], "positions_angstrom": [[0.011, 0.135, 11.685], [0.021, 3.935, 11.69], [4.087, 0.121, 11.705], [4.136, 4.013, 11.693], [2.219, 6.27, 11.969], [2.012, 2.056, 11.606], [5.519, 6.289, 12.636], [6.208, 2.068, 11.611], [2.062, 6.179, 9.623], [2.06, 2.059, 9.595], [6.173, 6.18, 9.525], [6.175, 2.058, 9.606], [-0.028, 6.17, 9.91], [-0.004, 2.062, 9.536], [4.138, 6.178, 9.774], [4.12, 2.064, 9.553], [2.039, -0.052, 9.661], [2.053, 4.171, 9.682], [6.194, -0.064, 9.73], [6.185, 4.188, 9.737], [0.0, 0.0, 7.528], [0.0, 4.118, 7.528], [4.118, 0.0, 7.528], [4.118, 4.118, 7.528], [2.059, 6.178, 7.528], [2.059, 2.059, 7.528], [6.177, 6.178, 7.528], [6.177, 2.059, 7.528], [2.059, 6.177, 5.517], [2.059, 2.059, 5.517], [6.178, 6.177, 5.517], [6.178, 2.059, 5.517], [0.0, 6.177, 5.5], [0.0, 2.059, 5.5], [4.118, 6.177, 5.5], [4.118, 2.059, 5.5], [2.06, 8.236, 5.5], [2.06, 4.118, 5.5], [6.178, 8.236, 5.5], [6.178, 4.118, 5.5], [8.075, 11.906, 14.868], [8.114, 9.213, 14.84], [8.079, 14.694, 14.767], [5.358, 11.881, 14.82], [5.329, 9.236, 14.786], [5.508, 14.662, 14.523], [10.834, 11.914, 14.768], [10.837, 9.208, 14.767], [10.28, 14.205, 13.878], [9.525, 13.371, 16.579], [9.488, 10.576, 16.648], [9.5, 7.815, 16.593], [6.692, 13.35, 16.603], [6.72, 10.554, 16.657], [6.688, 7.792, 16.574], [3.992, 13.381, 16.521], [3.953, 10.579, 16.632], [3.987, 7.798, 16.527], [8.096, 11.942, 18.502], [8.096, 9.197, 18.502], [8.096, 14.688, 18.502], [5.35, 11.942, 18.502], [5.35, 9.197, 18.502], [5.35, 14.688, 18.502], [10.841, 11.942, 18.502], [10.841, 9.197, 18.502], [10.841, 14.688, 18.502], [9.469, 13.315, 20.419], [9.469, 10.57, 20.419], [9.469, 7.824, 20.419], [6.723, 13.315, 20.419], [6.723, 10.57, 20.419], [6.723, 7.824, 20.419], [3.978, 13.315, 20.419], [3.978, 10.57, 20.419], [3.978, 7.824, 20.419]]}, "structure_relaxed_by_DFT": {"cell_angstrom": [[8.237, 0.0, 0.0], [0.0, 8.237, 0.0], [0.0, 0.0, 25.919]], "elements": ["Ba", "Ba", "Ba", "Ba", "O", "O", "O", "O", "Sn", "Sn", "Sn", "Sn", "O", "O", "O", "O", "O", "O", "O", "O", "Ba", "Ba", "Ba", "Ba", "O", "O", "O", "O", "Sn", "Sn", "Sn", "Sn", "O", "O", "O", "O", "O", "O", "O", "O", "Ir", "Ir", "Ir", "Ir", "Ir", "Ir", "Ir", "Ir", "Ir", "Ir", "Ir", "Ir", "Ir", "Ir", "Ir", "Ir", "Ir", "Ir", "Ir", "Ir", "Ir", "Ir", "Ir", "Ir", "Ir", "Ir", "Ir", "Ir", "Ir", "Ir", "Ir", "Ir", "Ir", "Ir", "Ir", "Ir"], "positions_angstrom": [[-0.003, 0.143, 11.692], [0.024, 3.956, 11.687], [4.085, 0.129, 11.692], [4.141, 4.009, 11.668], [2.222, 6.303, 11.907], [2.012, 2.058, 11.568], [5.565, 6.289, 12.574], [6.204, 2.072, 11.571], [2.06, 6.183, 9.652], [2.055, 2.06, 9.582], [6.168, 6.184, 9.531], [6.176, 2.059, 9.592], [-0.038, 6.182, 9.884], [-0.007, 2.064, 9.496], [4.137, 6.173, 9.73], [4.118, 2.07, 9.514], [2.04, -0.046, 9.605], [2.045, 4.174, 9.64], [6.179, -0.06, 9.681], [6.186, 4.19, 9.69], [0.0, 0.0, 7.528], [0.0, 4.118, 7.528], [4.118, 0.0, 7.528], [4.118, 4.118, 7.528], [2.059, 6.178, 7.528], [2.059, 2.059, 7.528], [6.177, 6.178, 7.528], [6.177, 2.059, 7.528], [2.059, 6.177, 5.517], [2.059, 2.059, 5.517], [6.178, 6.177, 5.517], [6.178, 2.059, 5.517], [0.0, 6.177, 5.5], [0.0, 2.059, 5.5], [4.118, 6.177, 5.5], [4.118, 2.059, 5.5], [2.06, 8.236, 5.5], [2.06, 4.118, 5.5], [6.178, 8.236, 5.5], [6.178, 4.118, 5.5], [8.095, 11.894, 14.796], [8.116, 9.204, 14.773], [8.107, 14.666, 14.703], [5.381, 11.886, 14.746], [5.378, 9.228, 14.714], [5.471, 14.655, 14.474], [10.846, 11.929, 14.697], [10.853, 9.182, 14.702], [10.359, 14.279, 13.871], [9.542, 13.351, 16.494], [9.516, 10.546, 16.537], [9.531, 7.792, 16.486], [6.695, 13.341, 16.494], [6.742, 10.55, 16.559], [6.702, 7.763, 16.465], [4.007, 13.372, 16.43], [3.974, 10.562, 16.509], [4.008, 7.79, 16.436], [8.117, 11.932, 18.402], [8.117, 9.186, 18.402], [8.117, 14.677, 18.402], [5.371, 11.932, 18.402], [5.371, 9.186, 18.402], [5.371, 14.677, 18.402], [10.862, 11.932, 18.402], [10.862, 9.186, 18.402], [10.862, 14.677, 18.402], [9.49, 13.304, 20.319], [9.49, 10.559, 20.319], [9.49, 7.813, 20.319], [6.744, 13.304, 20.319], [6.744, 10.559, 20.319], [6.744, 7.813, 20.319], [3.998, 13.304, 20.319], [3.998, 10.559, 20.319], [3.998, 7.813, 20.319]]}, "notes_on_the_results": {"known_limit": "The size of a negative barrier is unsure. Such a value says only that this method finds no barrier, with r²SCAN+rVV10's Fermi level above even HSE06's bulk conduction edge. On this face the value doesn't converge with the slab's thickness, as the ceramic's edge slopes right through the slab, perhaps because the film charges its tin-ended far face. ", "warnings": ["This interface has reacted: the film has pulled 1 O out of place, breaking each one's shortest bond to the ceramic. So these works are not those of an intact interface.", "The ceramic's top, from which the height is taken, is at its highest O, and 0.92 Å above the bare face's. Of the atoms in its outer 1 Å, 2 of 4 O have risen by 0.25 to 0.92 Å and 4 of 4 Ba have risen by 0.13 to 0.16 Å. The rest have kept their heights within 0.1 Å."]}, "run_times": ["search of a film's placings with PET-MAD (76 atoms): 77 s on 16 vCPUs (AMD EPYC).", "r²SCAN+rVV10 relaxation of a slab, 5 runs (36 to 76 atoms): 38 to 376 s each on 16 vCPUs (AMD EPYC, Intel Xeon).", "r²SCAN+rVV10 levels of a slab (76 atoms): 47 s on 16 vCPUs (AMD EPYC)."]}